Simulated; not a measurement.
{"material": "amorphous SiO₂/largely crystalline HfO₂ with an oxide layer of 50% Al and 50% Ca, at 3.6×10¹⁴ cations/cm²", "family": "thinner and thicker dipole layers between amorphous silica and largely crystalline hafnia", "design": {"dopant": "Al", "codopant": "Ca", "share": 50, "cations": 4}, "added_cations_1e14_per_cm2": {"Al": 1.81, "Ca": 1.81}, "method": "Learned potentials made this structure. NEP89 quenched the two films, and PET-MAD relaxed them, and then, with every mass set to 25 u, melted the middle of the stack at 5000 K, held it at 3200 K for 4.5 ps, cooled it to 1400 K in 9 ps and then to 100 K, and relaxed it. r²SCAN at 500 eV (PAW, Γ point, dipole correction) then relaxed it for up to 12 steps, towards 0.12 eV/Å. Atoms tagged 0 stayed where the potentials put them, and those tagged 2 moved as one body. The undoped stacks' and crystalline oxides' values were calculated beforehand in the DFT code, with the same PAW files. A threshold shift is the vacuum step of a blank, which is the same stack with a layer of HfO₂, less this stack's. The blank's layer has as many cations as this one. What HSE06 adds to the blank is taken from a blank with eight. No cell was tested for whether bonds still join the silica to the hafnia.", "check_against_measurements": "At this dose the method failed its check. With La, Al and Y, mean shifts from the blank were 0.165 V off, where predicting no shift gives 0.166, though the three came out in the measured order. From the stack with no layer, which wasn't the check's zero, they were 0.05 V off. The measured values were interpolated or scaled from other doses, and the other elements and quantities are unchecked at this one. Measured with Al alone, in other stacks: +40 mV for each 10¹⁴/cm² (Suarez-Segovia et al., IEEE Electron Device Letters), and +0.12 V for 0.56 nm of its oxide (Zheng et al., IEEE Transactions on Electron Devices, 2022). No measured shift was compared for Ca.", "limits": "There is no silicon channel, gate metal or fixed charge, and the layer was put at the interface by hand. The potentials have no explicit long-range electrostatics. PET-MAD's energies favour large dipoles more than r²SCAN's do, so it probably exaggerates differences between layers. The slab's free faces can set its gap. The melt's height is fixed by an assumed volume for each oxide, which the added thickness mostly repeats.", "note": "This is one small glass. Its step scatters from glass to glass by 0.6 to 1.2 V, depending on the layer, so only the mean of many is a prediction. A state's shares are as the DFT code divides it among the atoms, and another division would give other shares.", "zero_of_the_shifts": "The blank only adds HfO₂ to HfO₂, which should shift nothing, yet its vacuum step lies 0.21 ± 0.05 V from that of the stack with no layer, for an unknown cause. So the zero of these shifts is unsure by about that much, and those from the blank were mostly more negative than the measured ones.", "threshold_shift_of_all_cells_V": {"mean": -0.305, "standard_error": 0.076, "cells": 128, "mean_from_the_stack_with_no_layer": -0.091}, "r2SCAN": {"vacuum_step_hafnia_less_silica_eV": 0.109, "slab_gap_eV": 3.758, "highest_filled_state_shares": {"Si": 0.0, "O": 0.96, "Hf": 0.04, "Al": 0.0, "Ca": 0.0}, "lowest_empty_state_shares": {"Si": 0.03, "O": 0.51, "Hf": 0.41, "Al": 0.02, "Ca": 0.04}, "threshold_shift_V": -0.775, "largest_force_left_eV_per_angstrom": 0.109, "dopants": {"Al": {"effective_coordination_number": 4.36, "oxygen_bond_angstrom": 1.83, "share_of_its_oxygens_on_Si": 0.25, "share_of_its_oxygens_on_Hf": 0.88}, "Ca": {"effective_coordination_number": 5.22, "oxygen_bond_angstrom": 2.382, "share_of_its_oxygens_on_Si": 0.4, "share_of_its_oxygens_on_Hf": 0.8}}, "Si_O_Si_bridges": 44, "oxygens_on_one_Si": 8, "O_O_bonds": 0}, "structure_from_the_learned_potentials": {"cell_angstrom": [10.5, 10.5, 27.0], "elements": "Si O Si O O O O O O Si O O Si O O O Si O O O Si O O O Si O O O O O Si O Si Si Si Si Si Si O O O O O Si Si O O O Si O O Si O Si Si O O Si O Si O O O O Si O O O O O Si O O O O Hf O O O O Hf O O Hf O Hf Hf O O O O O Hf O Hf O Hf O Hf Hf Hf O Hf O Hf O Hf O Hf O O Hf O O Hf O Hf O O O O O O Hf Hf Hf Hf O O O O Hf O O O O O O O O O Hf O O O O O O O Al Ca Al Ca", "tags": "110101100111101110000000111110101111000111001001001010011001101110010001122221121222121211112112111212122211222112112211121112211222222211112212111111111", "positions_angstrom": [[9.822, 4.337, 12.52], [5.74, 0.469, 16.579], [9.562, 9.841, 6.329], [10.19, 7.823, 12.042], [8.583, 8.67, 5.721], [0.827, 4.041, 11.869], [2.031, 1.674, 11.956], [3.155, 3.699, 7.884], [9.185, 4.072, 5.624], [4.702, 4.489, 10.57], [2.438, 0.154, 9.767], [0.293, 10.246, 11.255], [7.678, 8.174, 9.52], [2.905, 9.26, 7.616], [3.765, 8.405, 10.088], [7.416, 2.334, 10.385], [2.582, 9.114, 9.206], [1.441, 1.63, 7.319], [7.373, 2.01, 5.803], [2.531, 6.176, 7.334], [7.741, 3.559, 6.255], [5.068, 5.57, 7.613], [2.299, 7.861, 5.393], [6.284, 1.317, 8.075], [1.848, 0.173, 11.268], [1.472, 2.91, 9.656], [9.185, 8.683, 9.746], [5.863, 5.147, 11.521], [7.261, 0.287, 12.177], [8.574, 0.166, 7.346], [6.08, 9.957, 11.369], [7.752, 3.458, 7.91], [3.715, 8.371, 11.737], [6.717, 2.668, 8.931], [6.584, 1.704, 11.629], [5.784, 1.997, 14.334], [7.122, 0.737, 6.818], [2.515, 6.272, 5.716], [0.587, 4.054, 7.339], [0.34, 1.326, 14.285], [5.278, 0.854, 11.013], [3.752, 5.541, 9.746], [2.121, 0.061, 5.415], [1.067, 1.28, 5.75], [7.391, 5.84, 11.568], [4.037, 5.784, 5.239], [10.129, 0.573, 5.416], [1.232, 8.335, 9.742], [3.575, 5.255, 8.168], [0.416, 9.106, 6.84], [9.152, 3.037, 13.144], [7.108, 8.424, 6.42], [8.698, 4.881, 11.448], [5.492, 5.781, 6.053], [1.964, 9.177, 6.29], [6.654, 9.283, 10.057], [5.225, 8.875, 12.223], [1.657, 3.068, 8.056], [7.347, 8.009, 7.979], [1.977, 3.176, 11.161], [7.404, 6.78, 10.265], [6.373, 9.893, 6.26], [3.477, 7.037, 12.555], [3.512, 3.67, 11.356], [10.456, 8.713, 10.728], [0.985, 2.749, 5.041], [1.237, 5.369, 5.168], [5.436, 3.538, 9.462], [6.233, 7.219, 5.787], [6.572, 4.59, 5.727], [0.334, 4.105, 5.738], [7.523, 6.658, 12.978], [4.617, 4.077, 17.702], [2.299, 8.088, 20.138], [0.536, 3.155, 21.953], [4.048, 6.974, 20.425], [5.793, 5.568, 19.939], [9.258, 0.999, 16.149], [3.998, 1.617, 18.321], [7.552, 0.348, 21.89], [4.257, 9.737, 15.58], [4.044, 3.159, 21.952], [0.542, 0.346, 21.896], [4.041, 1.724, 20.427], [0.513, 1.883, 18.277], [0.548, 6.972, 20.432], [9.248, 7.42, 17.613], [7.54, 3.157, 21.949], [4.482, 0.98, 14.194], [3.567, 7.808, 15.412], [6.303, 5.686, 15.834], [8.92, 6.39, 15.908], [9.29, 4.307, 21.526], [7.35, 4.054, 17.593], [5.816, 5.701, 17.824], [2.286, 0.311, 19.941], [9.193, 2.429, 17.615], [7.317, 1.464, 14.681], [5.75, 2.27, 17.606], [2.29, 4.306, 21.526], [2.194, 0.642, 17.864], [5.792, 2.839, 20.131], [0.269, 9.934, 15.317], [4.04, 5.598, 21.893], [0.538, 1.721, 20.424], [4.054, 8.407, 21.953], [7.494, 10.114, 15.791], [0.685, 7.173, 18.137], [5.793, 4.308, 21.52], [7.547, 8.407, 21.951], [5.798, 8.091, 20.13], [2.554, 7.476, 17.196], [0.562, 7.947, 14.889], [9.291, 5.567, 19.946], [3.316, 3.864, 16.159], [6.064, 2.657, 12.841], [9.301, 9.56, 21.522], [9.301, 8.089, 20.138], [2.398, 5.592, 16.275], [2.389, 2.082, 16.265], [8.583, 9.125, 17.097], [0.552, 8.404, 21.959], [4.158, 6.865, 18.192], [9.373, 7.389, 13.85], [2.323, 1.672, 14.2], [7.543, 1.723, 20.42], [5.8, 9.556, 21.522], [7.483, 6.811, 18.313], [5.328, 2.978, 15.569], [5.795, 0.314, 19.939], [7.539, 5.6, 21.898], [7.548, 6.974, 20.426], [4.044, 0.348, 21.895], [2.289, 2.835, 20.141], [9.296, 0.314, 19.935], [2.284, 5.563, 19.943], [9.06, 3.51, 15.827], [6.066, 8.921, 15.058], [3.385, 9.501, 17.377], [2.686, 9.602, 12.156], [0.542, 5.596, 21.903], [2.299, 9.557, 21.527], [7.55, 1.586, 18.276], [9.29, 2.842, 20.133], [2.317, 10.265, 14.883], [8.895, 9.33, 14.431], [2.862, 3.637, 14.223], [0.858, 9.824, 17.154], [10.209, 5.514, 13.575], [9.162, 2.125, 14.624], [5.464, 6.996, 14.07], [7.921, 4.902, 16.082], [1.948, 6.233, 14.023]]}, "structure_after_r2SCAN": {"cell_angstrom": [10.5, 10.5, 27.0], "elements": "Si O Si O O O O O O Si O O Si O O O Si O O O Si O O O Si O O O O O Si O Si Si Si Si Si Si O O O O O Si Si O O O Si O O Si O Si Si O O Si O Si O O O O Si O O O O O Si O O O O Hf O O O O Hf O O Hf O Hf Hf O O O O O Hf O Hf O Hf O Hf Hf Hf O Hf O Hf O Hf O Hf O O Hf O O Hf O Hf O O O O O O Hf Hf Hf Hf O O O O Hf O O O O O O O O O Hf O O O O O O O Al Ca Al Ca", "tags": "110101100111101110000000111110101111000111001001001010011001101110010001122221121222121211112112111212122211222112112211121112211222222211112212111111111", "positions_angstrom": [[9.846, 4.304, 12.486], [5.809, 0.424, 16.507], [9.562, 9.841, 6.329], [10.158, 7.827, 11.989], [8.583, 8.67, 5.721], [0.857, 4.038, 11.841], [2.055, 1.662, 11.929], [3.155, 3.699, 7.884], [9.185, 4.072, 5.624], [4.717, 4.484, 10.562], [2.433, 0.15, 9.758], [0.26, 10.283, 11.222], [7.637, 8.178, 9.528], [2.905, 9.26, 7.616], [3.694, 8.364, 10.086], [7.432, 2.289, 10.36], [2.546, 9.112, 9.199], [1.441, 1.63, 7.319], [7.373, 2.01, 5.803], [2.531, 6.176, 7.334], [7.741, 3.559, 6.255], [5.068, 5.57, 7.613], [2.299, 7.861, 5.393], [6.284, 1.317, 8.075], [1.822, 0.172, 11.25], [1.476, 2.899, 9.648], [9.106, 8.778, 9.756], [5.885, 5.144, 11.498], [7.236, 0.224, 12.137], [8.574, 0.166, 7.346], [6.01, 9.936, 11.358], [7.752, 3.458, 7.91], [3.654, 8.335, 11.734], [6.724, 2.66, 8.931], [6.599, 1.664, 11.605], [5.857, 1.949, 14.299], [7.122, 0.737, 6.818], [2.515, 6.272, 5.716], [0.587, 4.054, 7.339], [0.429, 1.281, 14.233], [5.262, 0.859, 10.992], [3.762, 5.535, 9.741], [2.121, 0.061, 5.415], [1.067, 1.28, 5.75], [7.421, 5.818, 11.546], [4.037, 5.784, 5.239], [10.129, 0.573, 5.416], [1.156, 8.375, 9.683], [3.575, 5.255, 8.168], [0.416, 9.106, 6.84], [9.215, 2.981, 13.101], [7.108, 8.424, 6.42], [8.706, 4.835, 11.421], [5.492, 5.781, 6.053], [1.964, 9.177, 6.29], [6.535, 9.216, 10.047], [5.144, 8.884, 12.231], [1.657, 3.068, 8.056], [7.347, 8.009, 7.979], [2.0, 3.158, 11.15], [7.45, 6.755, 10.24], [6.373, 9.893, 6.26], [3.457, 6.98, 12.519], [3.535, 3.65, 11.331], [10.404, 8.753, 10.703], [0.985, 2.749, 5.041], [1.237, 5.369, 5.168], [5.453, 3.535, 9.452], [6.233, 7.219, 5.787], [6.572, 4.59, 5.727], [0.334, 4.105, 5.738], [7.55, 6.64, 12.946], [4.704, 4.005, 17.659], [2.386, 7.947, 20.06], [0.624, 3.014, 21.875], [4.135, 6.833, 20.346], [5.881, 5.427, 19.861], [9.353, 0.943, 16.09], [4.075, 1.524, 18.245], [7.64, 0.207, 21.812], [4.346, 9.668, 15.525], [4.131, 3.018, 21.873], [0.63, 0.204, 21.817], [4.129, 1.582, 20.348], [0.589, 1.76, 18.204], [0.635, 6.83, 20.353], [9.334, 7.392, 17.587], [7.627, 3.016, 21.871], [4.574, 0.918, 14.128], [3.651, 7.742, 15.362], [6.397, 5.603, 15.772], [8.999, 6.366, 15.869], [9.378, 4.166, 21.448], [7.44, 3.969, 17.533], [5.894, 5.63, 17.76], [2.374, 0.17, 19.863], [9.274, 2.367, 17.572], [7.395, 1.43, 14.639], [5.828, 2.201, 17.565], [2.377, 4.165, 21.448], [2.28, 0.563, 17.806], [5.879, 2.698, 20.053], [0.353, 9.876, 15.269], [4.128, 5.457, 21.814], [0.625, 1.58, 20.346], [4.142, 8.265, 21.875], [7.569, 10.075, 15.762], [0.77, 7.065, 18.074], [5.88, 4.167, 21.442], [7.635, 8.266, 21.872], [5.886, 7.95, 20.051], [2.636, 7.434, 17.16], [0.631, 7.902, 14.794], [9.378, 5.426, 19.867], [3.389, 3.81, 16.126], [6.125, 2.637, 12.814], [9.388, 9.418, 21.444], [9.389, 7.948, 20.059], [2.497, 5.547, 16.226], [2.458, 2.029, 16.221], [8.656, 9.086, 17.065], [0.64, 8.263, 21.88], [4.244, 6.786, 18.124], [9.404, 7.366, 13.829], [2.407, 1.624, 14.174], [7.631, 1.582, 20.342], [5.888, 9.415, 21.443], [7.581, 6.709, 18.236], [5.381, 2.918, 15.529], [5.883, 0.173, 19.861], [7.626, 5.459, 21.82], [7.635, 6.833, 20.347], [4.132, 0.207, 21.816], [2.376, 2.694, 20.063], [9.384, 0.173, 19.856], [2.372, 5.422, 19.865], [9.182, 3.474, 15.788], [6.159, 8.854, 15.016], [3.489, 9.431, 17.323], [2.614, 9.563, 12.137], [0.629, 5.455, 21.825], [2.387, 9.416, 21.448], [7.64, 1.491, 18.193], [9.378, 2.7, 20.054], [2.405, 10.214, 14.852], [8.96, 9.301, 14.387], [2.929, 3.59, 14.188], [0.967, 9.691, 17.09], [10.219, 5.488, 13.53], [9.257, 2.082, 14.589], [5.502, 6.926, 14.056], [8.029, 4.86, 16.055], [1.98, 6.135, 14.009]]}, "run_times": ["melt and quench of 2 cells with the learned potential PET-MAD, 64 runs (153 atoms): 3,004 to 7,152 s each on 4 vCPUs (AMD EPYC).", "r²SCAN relaxation, 128 runs (153 atoms): 80 to 699 s each on 16 vCPUs (AMD EPYC, Intel Xeon).", "HSE06 single point, 4 runs (153 atoms): 375 to 753 s each on 16 vCPUs (AMD EPYC, Intel Xeon)."]}